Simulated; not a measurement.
{"conductor": "PdSi (MnP type)", "space_group": "Pnma (62)", "shape": "a free-standing wire along [001]", "atoms_in_the_bare_cut's_repeat": "Pd12Si12", "nominal_diameter_nm_at_r²SCAN's_lattice": 0.86, "series": ["The wires of PdSi (MnP type) along [001]", "Conductors' bare wires of about 0.8 nm in diameter"], "about": "The ballistic conductance counts the channels that are open along the current, with the atoms at rest. It's the most that this perfect periodic structure could pass, with ideal contacts, and isn't a resistivity: a real line conducts far less once it's longer than a mean free path, and roughness can scatter its surface's states most.", "method": "Plane-wave PAW DFT in VASP, in r²SCAN, PBEsol, RPBE and PBEsol+SOC, at 450 eV, with the datasets Si and Pd, about 11 Å of vacuum and no dipole correction. The structure is r²SCAN's, and in PBEsol and RPBE it's scaled evenly to that method's own bulk volume, without being relaxed again. PBEsol+SOC adds spin–orbit coupling to PBEsol's converged potential, without further self-consistency. The self-consistent run, which gives the work function, has a Gaussian smearing of 0.06 eV, and k-points that span 60 Å or more. In its fixed potential we took the bands and their slopes at 33 k-points in r²SCAN, on a mesh that is 3 times as fine near the Fermi level. Our own script then continued each level linearly across its cell of that mesh, found the chemical potential at 300 K, and averaged the number of open channels over the electrons' energies. The bulk's values are calculated likewise, along the same direction. The nominal diameter and cross-section are those of a cylinder that holds the conductor's atoms at the bulk's mean volume for an atom. The excess energy is at 0 K, over as much of the bulk crystal as its atoms make. 1 fΩ m² is 10⁻¹⁵ Ω m², and one quantum is 77.5 µS.", "structure_found_by": "Of the round cuts of about this diameter through the crystal, we took the one that breaks the fewest bonds for its girth and keeps near the formula, by a count of bonds and not by DFT. It keeps r²SCAN's bulk lattice along its axis, in the shortest repeat. PBEsol relaxed all its atoms, both as cut and from a shaken start with no symmetry. The shaken one ended no lower, to within 8 meV, so r²SCAN then relaxed the other. Longer repeats and other packings weren't searched, so it needn't be the lowest form, and a real wire might reconstruct or break up. r²SCAN's relaxation has 0.1 eV of smearing, and k-points that span 80 Å or more. With those it also tried a start with parallel moments and one with mixed signs. No moment of 0.1 μB stayed that lowers the cell by 3 meV, so the final runs start with no spin. r²SCAN was also searched again with its final run's settings, from parallel and mixed moments, and the lowest settled state is taken if it's over 3 meV lower, in that method alone and with no further relaxation.", "tests": "Our sums gave free electrons' exact conductance within 1% in one, two and three dimensions, but they can miscount at a node or a small gap, usually upwards, unless the mesh there is very fine. Several metals' bulk conductances are within about 1% of those that a second code, our DFT code, gave by another method, and CoSi's and CuAl2's within 3%. A finer mesh moved most tested bulks' by at most about 1%. In six wires, of Cu, Ru, Mo, NiAl, CoSi and NbAs, a cutoff of 600 eV, 5 Å more vacuum or denser k-points in the self-consistent run moved r²SCAN's conductance by at most 1.3%, its excess energy by 0.2% and its work function by 0.09 eV (2%). Two other settings matter more. ", "lab_check": "The conductance hasn't been checked against measurements. The work functions missed our check, on 24 clean faces of ten elements, in films of 1.5 nm or more, against Derry, Kern and Worth's recommended values (as arXiv:1902.07811 quotes them). On average r²SCAN's were 0.28 eV (5.9%) off, PBEsol's 0.20 eV (4.2%) and RPBE's 0.41 eV (8.7%), mostly too low, where our mark was 5%. Their changes between faces were 38 to 43% off, against a mark of 35%, though about 89% had the right sign.", "doubts": ["Some of these results are doubtful; see the notes after them."], "results": {"r²SCAN": {"ballistic_conductance_along": {"[001]": {"in_quanta_of_2e2_over_h": 2.11, "per_area_of_the_cross_section_per_fOhm_m2": 0.283, "the_bulk's_per_fOhm_m2": 0.457, "over_the_bulk's": 0.618, "quanta_with_the_chemical_potential_shifted_by_eV": {"-0.2": 2.27, "-0.1": 3.09, "+0.1": 1.99, "+0.2": 1.83}, "conductivity_over_the_bulk's_if_all_states_had_one_lifetime": 0.295}}, "density_of_states_at_the_chemical_potential_per_eV_and_atom_of_the_conductor": 0.299, "the_bulk's_density_of_states": 0.25, "work_function_eV": 4.79, "excess_energy_eV_per_atom": 0.648, "excess_energy_per_nominal_surface_J_m2": 1.51}, "PBEsol": {"lengths_scaled_by": 0.9943, "ballistic_conductance_along": {"[001]": {"in_quanta_of_2e2_over_h": 2.11, "per_area_of_the_cross_section_per_fOhm_m2": 0.286, "the_bulk's_per_fOhm_m2": 0.463, "over_the_bulk's": 0.617, "quanta_with_the_chemical_potential_shifted_by_eV": {"-0.2": 2.25, "-0.1": 3.01, "+0.1": 1.98, "+0.2": 1.69}, "conductivity_over_the_bulk's_if_all_states_had_one_lifetime": 0.294}}, "density_of_states_at_the_chemical_potential_per_eV_and_atom_of_the_conductor": 0.323, "the_bulk's_density_of_states": 0.26, "work_function_eV": 4.79, "excess_energy_eV_per_atom": 0.706, "excess_energy_per_nominal_surface_J_m2": 1.66}, "RPBE": {"lengths_scaled_by": 1.0116, "ballistic_conductance_along": {"[001]": {"in_quanta_of_2e2_over_h": 2.22, "per_area_of_the_cross_section_per_fOhm_m2": 0.291, "the_bulk's_per_fOhm_m2": 0.442, "over_the_bulk's": 0.658, "quanta_with_the_chemical_potential_shifted_by_eV": {"-0.2": 2.29, "-0.1": 3.06, "+0.1": 1.99, "+0.2": 1.65}, "conductivity_over_the_bulk's_if_all_states_had_one_lifetime": 0.317}}, "density_of_states_at_the_chemical_potential_per_eV_and_atom_of_the_conductor": 0.38, "the_bulk's_density_of_states": 0.273, "work_function_eV": 4.62, "excess_energy_eV_per_atom": 0.507, "excess_energy_per_nominal_surface_J_m2": 1.15}, "PBEsol+SOC": {"lengths_scaled_by": 0.9943, "ballistic_conductance_along": {"[001]": {"in_quanta_of_2e2_over_h": 2.13, "per_area_of_the_cross_section_per_fOhm_m2": 0.289, "the_bulk's_per_fOhm_m2": 0.462, "over_the_bulk's": 0.625, "quanta_with_the_chemical_potential_shifted_by_eV": {"-0.2": 2.27, "-0.1": 3.0, "+0.1": 1.98, "+0.2": 1.66}, "conductivity_over_the_bulk's_if_all_states_had_one_lifetime": 0.298}}, "density_of_states_at_the_chemical_potential_per_eV_and_atom_of_the_conductor": 0.325, "the_bulk's_density_of_states": 0.261}}, "agreement_on_the_conductance_per_area": {"[001]": {"range_across_methods_as_percent_of_their_mean": 3, "it_is": "below the bulk's in every method"}}, "inside_the_wire": {"about": "In r²SCAN. The shares of the conductance along [001] weigh each state by its projections on the atoms' spheres, which favour d orbitals.", "a_bond_joins_atoms_of_the_ideal_cut_within_A": 2.93, "percent_of_the_bulk's_bonds_lost": 30, "mean_change_in_a_bond's_length_percent": 0.1, "widest_distance_across_between_nuclei_A": 8.0, "percent_of_atoms_that_lost_a_bond": 79, "percent_of_the_conductance_on_those": 85}, "structure_in_r²SCAN": {"repeat_A": [[6.1375, 0.0, 0.0]], "currents'_directions": {"[001]": [1.0, 0.0, 0.0]}, "atoms_A": [["Pd", 1.319, 4.842, 8.137], ["Si", 3.638, 5.183, 7.308], ["Pd", 4.854, 3.216, 8.103], ["Si", 2.537, 3.109, 9.489], ["Si", 5.86, 4.57, 9.877], ["Pd", 5.207, 6.62, 8.384], ["Si", 2.971, 6.686, 9.371], ["Si", 0.442, 3.262, 6.248], ["Si", 0.483, 6.841, 6.363], ["Pd", 1.889, 5.191, 10.937], ["Pd", 2.021, 5.195, 5.509], ["Pd", 4.417, 3.691, 5.42], ["Pd", 4.283, 3.224, 11.048], ["Pd", 1.041, 1.813, 8.222], ["Si", 2.718, 2.745, 6.805], ["Pd", 4.457, 6.632, 5.549], ["Pd", 4.745, 6.169, 11.162], ["Si", 5.446, 1.54, 9.857], ["Pd", 1.434, 8.087, 8.215], ["Si", 6.053, 5.131, 4.494], ["Si", 2.648, 7.893, 6.209], ["Si", -0.134, 4.403, 12.431], ["Si", 6.757, 7.156, 10.254], ["Pd", 0.91, 2.602, 11.18]]}, "notes_on_the_results": {"doubts": ["An atom moved by 1.7 Å from the ideal cut, so this has partly rebuilt itself, and may no longer have the named faces or the crystal's packing."]}, "run_times": ["r²SCAN relaxation of a bulk crystal, in VASP, 2 runs (8 atoms): 133 to 293 s each on 16 vCPUs (AMD EPYC).", "r²SCAN bands of a bulk crystal, in VASP (8 atoms): 978 s on 32 vCPUs (AMD EPYC).", "PBEsol relaxation of a bulk crystal, in VASP, 2 runs (8 atoms): 43 to 218 s each on 16 vCPUs (Intel Xeon).", "PBEsol bands of a bulk crystal, in VASP (8 atoms): 445 s on 32 vCPUs (AMD EPYC).", "RPBE relaxation of a bulk crystal, in VASP, 2 runs (8 atoms): 90 to 262 s each on 16 vCPUs (AMD EPYC, Intel Xeon).", "RPBE bands of a bulk crystal, in VASP (8 atoms): 380 s on 32 vCPUs (AMD EPYC).", "PBEsol bands with spin–orbit coupling of a bulk crystal, in VASP (8 atoms): 1,431 s on 32 vCPUs (AMD EPYC).", "PBEsol relaxation of a wire, in VASP, which ended unfinished, 4 runs (24 atoms): 890 to 1,247 s each on 32 vCPUs (AMD EPYC).", "PBEsol relaxation of a wire, in VASP, 2 runs (24 atoms): 598 to 721 s each on 32 vCPUs (AMD EPYC).", "r²SCAN relaxation of a wire, in VASP (24 atoms): 1,225 s on 32 vCPUs (AMD EPYC).", "r²SCAN single point of a wire, in VASP, 4 runs (24 atoms): 470 to 1,445 s each on 32 vCPUs (AMD EPYC, Intel Xeon).", "r²SCAN bands of a wire, in VASP (24 atoms): 1,130 s on 32 vCPUs (AMD EPYC).", "r²SCAN single point of a bulk crystal, in VASP (8 atoms): 352 s on 16 vCPUs (Intel Xeon).", "PBEsol bands of a wire, in VASP (24 atoms): 659 s on 32 vCPUs (AMD EPYC).", "PBEsol single point of a bulk crystal, in VASP (8 atoms): 123 s on 16 vCPUs (AMD EPYC).", "RPBE bands of a wire, in VASP (24 atoms): 618 s on 32 vCPUs (AMD EPYC).", "RPBE single point of a bulk crystal, in VASP (8 atoms): 82 s on 16 vCPUs (AMD EPYC).", "PBEsol bands with spin–orbit coupling of a wire, in VASP (24 atoms): 2,385 s on 32 vCPUs (AMD EPYC)."]}